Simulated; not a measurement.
{"step": "Ni(CH2CHCH2)2* → Ni(CH2CHCH2)(CH2CHCH)* + H*", "covered_by": "CH2CHCH2*, 2 in the cell, or 2.1 a nm²", "face": "NiAl(110)", "about": "Part of a network of reactions for the thermal atomic layer deposition of NiAl on itself. The slab was cut from the crystal at rev-vdW-DF2's lattice (a = 2.881 Å), and is 6.2 Å thick, with its lowest 50% of atoms held and Al and Ni outermost. In rev-vdW-DF2 it had the lowest surface energy of 8 endings of 5 low-index faces that aren't polar, each in its smallest cell, at chemical potentials midway between those of the film's equilibria with its two neighbouring solids. In rev-vdW-DF2's tests of this slab with Cl, CO and an adatom, a finer k-mesh than the energies' moved an energy of adsorption by up to 0.02 eV (1.2%), a wider cell (where the site was the same) by 0.01 eV (1.1%), and more held layers by 0.04 eV (2.9%), where the percentages are of those energies' mean size.", "method": "Plane-wave PAW DFT in our DFT code. rev-vdW-DF2 made the structures and vibrations, from starts that learned potentials proposed, and r²SCAN+rVV10, optB88-vdW and RPBE are single points on those structures. optB88-vdW is close kin to rev-vdW-DF2, so their agreement shows little. RPBE has no dispersion, so it binds large fragments too weakly, to the slab and to each other. A star marks what is adsorbed. Energies are electronic, with no zero-point energy unless they say so. PET-MAD ran with D3 dispersion. The slab is Al32Ni32, with its lowest 32 atoms held, in a cell of 0.94 nm² by 25 Å, with a dipole correction. Its k-mesh is 2×2 shifted for structures and 3×3 for energies, which are extrapolated from a Gaussian smearing of 0.2 eV. Each energy had a search for lower electronic states. rev-vdW-DF2's also tested for a magnet, and the other methods have spin only where it found one. In a bond or a structure the slab's atoms are marked (s) and the layer's (l), and z is from the slab's highest atom under the layer alone. Atoms count as bonded within 1.22 times the sum of their covalent radii plus 0.1 Å, and hollows of different stacking aren't told apart. Wavenumbers are with the slab held still, so by the reduced mass the stretch of a bond to one of its atoms is too low, by up to about half where that atom is much the lighter. The layer is held still too, so the stretch of a heavy atom's bond to one of its light atoms can be several times too low. The layer's copies are spectators, and whatever the equation names is added to them. Every structure has that same count, which stay whole on the slab but are arranged anew, and its energy is taken against the layer alone, as its own search arranged it, which needn't be the lowest way. What is added can squeeze the spectators into the rest of a small cell, which can cost more than on a wide face at this coverage. Only a metal atom that is added, bare or in a complex, may bond to spectators, and not if one of its ligands is their like. Any other bond to one counts as another species, and so as another step. Whether such a layer would form, or last at a process's temperature, isn't tested here. Each reactant and product is at its lowest found, in a cell of its own with the whole layer. But Ni(CH2CHCH2)2* was sought by landing the free molecule, so a lower form may lie behind a barrier. A path may pass through such a form, and the values still count from the given one.", "the_layer_alone_in_rev-vdW-DF2": {"copies_by_their_bonds": {"C to 1 Ni (×3)": 1, "C to 1 Al; C to 1 Ni (×2)": 1}}, "search": "The learned potential PET-MAD began 18 scans and 40 guesses with the bonds half made, tried tops in 96 further arrangements of the spectators, and refined the lowest. DFT tried 2 of its lowest paths, and a lower one may exist. Moves between sites, of the spectators too, are taken to be faster than the step.", "known_errors": ["Against 15 barriers of small molecules on Ru, Rh, Ir and NiAl, derived from measurements (three are those of functionals that match molecular beams, one of them RPBE), the mean absolute error was 0.41 eV (46% of the mean size) in rev-vdW-DF2, 0.50 (55%) in r²SCAN+rVV10, 0.35 (39%) in optB88-vdW and 0.16 (18%) in RPBE. On average rev-vdW-DF2 put the 7 from the gas 0.56 eV (77%) too low, the 5 splittings on the surface 0.29 eV (31%) too low and the 3 recombinations 0.28 eV (22%) too high. In rev-vdW-DF2, 29 differences between them of over 0.2 eV (0.87 on average) were 58% off, and 86% had the right sign. So rev-vdW-DF2 missed our pass mark (0.2 eV and 25%, with differences under 50% off and 85% right in sign). RPBE met it. Trends between faces are barely tested. No measured case had a halogen, a precursor or a large ligand, or was on Mo or a silicide.", "In all 26 whole reactions that were checked against tabulated enthalpies (of metal halides, carbonyls and RuO₄), all four methods put the way from the gaseous precursor to the film too far uphill, by a mean 1.6 to 1.9 eV a molecule (47% to 57% of the mean size). Their spread doesn't show this error, and how it's shared among the steps is unknown.", "That check is of clean faces. Among spectators only two values were checked, water's binding among O on Ru and CO's barrier to burning among O on Rh (with 0.44 of a layer, against the measured 0.5), and the mean absolute error was 0.18 eV (20% of the mean size) in rev-vdW-DF2, 0.33 (37%) in r²SCAN+rVV10, 0.18 (21%) in optB88-vdW and 0.27 (30%) in RPBE. These are too few for a pass.", "A lower arrangement may exist. A fragment that is no step's reactant has seldom had such a start.", "Of 161 random states and tops on covered faces, a search twice as long from another seed found one lower by over 0.1 eV for 29 (18%), by 1.12 eV at most, and only a higher one for 25. It found one for 1 of the 2 that had none.", "In 14 random cases with no spin in the narrower cells, VASP's r²SCAN+rVV10 gave the saddles' heights over their two ends within 0.008 eV of this program's on average (1.0% of their mean size), and 0.04 eV at worst."], "outcome": "The top is a saddle that was converged on DFT's forces, with a negative curvature along its mode. DFT relaxations from its two sides gave the structures before and after it. Those could stop at 0.05 eV/Å, so either may be a shelf and no true minimum.", "top_above_the_reactants_eV": {"covered": {"rev-vdW-DF2": 0.74, "r²SCAN+rVV10": 0.8, "optB88-vdW": 0.7, "RPBE": 0.41, "range": "0.39 eV, 59% of their mean size (0.10 eV without RPBE)"}, "clean": {"rev-vdW-DF2": 0.64, "r²SCAN+rVV10": 0.57, "optB88-vdW": 0.77, "RPBE": 0.75}}, "top_above_the_free_molecule_eV": {"covered": {"rev-vdW-DF2": -0.05, "r²SCAN+rVV10": -0.1, "optB88-vdW": -0.17, "RPBE": 1.6, "range": "1.77 eV, 369% of their mean size (0.12 eV without RPBE)", "signs": "differ, but only by RPBE's"}, "clean": {"rev-vdW-DF2": -0.32, "r²SCAN+rVV10": -0.53, "optB88-vdW": -0.22, "RPBE": 1.31}}, "rise_of_the_top_from_the_clean_face_eV": {"rev-vdW-DF2": 0.27, "r²SCAN+rVV10": 0.43, "optB88-vdW": 0.05, "RPBE": 0.29, "range": "0.38 eV, 146% of their mean size (0.38 eV without RPBE)", "signs": "agree"}, "rates": {"about": "By transition-state theory, at kT/h over the highest in free energy of the top and the two sides, with no tunnelling, diffusion or count of equivalent paths. Where two fragments meet, a constant is per site, and is to be multiplied by both coverages. The adsorbate's atoms vibrate harmonically on a rigid slab, with imaginary modes and those under 50 cm⁻¹ raised to that, which understates the entropy of what is loosely bound. They leave out the layer's own vibrations and the entropy of its arrangements. The products apart have no energy here, so no rise to them is counted.", "°C": [200, 300, 400], "forward": {"rev-vdW-DF2_zero_point_change_to_the_top_eV": -0.15, "rev-vdW-DF2_prefactor_over_the_top_at_300_°C_per_s": "7.4e+13", "log10_rate_constant_per_s": {"rev-vdW-DF2": [7.5, 8.7, 9.6], "r²SCAN+rVV10": [6.9, 8.2, 9.1], "optB88-vdW": [8.0, 9.1, 9.9], "RPBE": [11.1, 11.6, 12.0], "range": [4.2, 3.4, 2.9], "range_without_RPBE": [1.1, 0.9, 0.8]}}, "from_the_gas": {"about": "Of an ideal gas that is trapped at every collision, and then either leaves or takes this step, on 15 sites a nm². It assumes a free way to where the path begins, which may be a ready hole in the layer, so the real chance may be orders of magnitude lower.", "collisions_per_site_and_s_at_10_Pa": [6800.0, 6200.0, 5700.0], "log10_chance_per_collision_if_the_way_in_is_free": {"rev-vdW-DF2": [-2.4, -2.5, -2.6], "r²SCAN+rVV10": [-1.9, -2.2, -2.3], "optB88-vdW": [-1.1, -1.5, -1.7], "RPBE": [-20.0, -17.1, -15.0], "range": [18.9, 15.6, 13.3], "range_without_RPBE": [1.3, 1.0, 0.9]}}}, "in_rev-vdW-DF2": {"apart": {"Ni(CH2CHCH2)2*": "Ni to 2 Al and 2 Ni; C to 1 Al (×2)"}, "along_the_path": {"before": {"eV_against_the_top_on_the_structures_mesh": -0.53, "parting_C7–H8_Å": 1.09, "bonded": "Ni to 2 Al and 2 Ni"}, "top": {"eV_against_the_top_on_the_structures_mesh": 0.0, "parting_C7–H8_Å": 1.52, "bonded": "Ni to 2 Al and 2 Ni; C to 1 Ni; H to 2 Ni"}, "after": {"eV_against_the_top_on_the_structures_mesh": -0.1, "parting_C7–H8_Å": 2.05, "bonded": "Ni to 2 Al and 2 Ni; C to 1 Ni; H to 1 Al and 2 Ni"}}, "at_the_top": {"bonds_to_the_slab_Å": {"Ni1–Ni(s)": [2.44, 2.54], "Ni1–Al(s)": [2.64, 2.83], "C7–Ni(s)": [2.04], "H8–Ni(s)": [1.64, 1.82]}, "own_bonds_Å": {"C2–C5": 1.35, "Ni1–C7": 1.95, "C5–C7": 1.47, "Ni1–C10": 2.08, "Ni1–C13": 1.99, "C10–C13": 1.41, "Ni1–C15": 2.12, "C13–C15": 1.42}, "bader_charge_e": -0.59, "bader_charges_e": {"Ni1": 0.16, "C2": -0.09, "C5": -0.03, "C7": -0.3, "C10": -0.12, "C13": -0.08, "C15": -0.16}, "work_function_eV": {"the_layer_alone": 4.02, "with_it": 3.7}, "wavenumbers_cm-1": "699i 53 79 81 102 124 134 138 159 169 182 280 336 352 397 433 477 500 602 682 688 730 835 845 880 908 928 940 955 998 1005 1059 1191 1213 1216 1280 1303 1371 1380 1440 1485 1570 2927 2984 3020 3024 3030 3034 3112 3116 3116", "to_the_nearest_spectators_Å": ["H9–H(l) 2.03", "H3–H(l) 2.18"], "structure_Å": "Ni1 0.00 0.00 1.81; C2 0.33 -2.99 3.12; H3 1.08 -2.89 2.33; H4 0.57 -3.65 3.95; C5 -0.85 -2.34 3.05; H6 -1.55 -2.48 3.89; C7 -1.31 -1.42 2.00; H8 -1.75 -2.42 0.94; H9 -2.33 -1.07 2.24; C10 -0.69 0.82 3.60; H11 -1.32 0.25 4.27; H12 -1.10 1.77 3.24; C13 0.70 0.60 3.58; H14 1.11 -0.25 4.14; C15 1.50 1.26 2.61; H16 1.26 2.28 2.32; H17 2.56 1.01 2.55; Al(s) -1.48 1.07 -0.10; Al(s) 1.66 -1.27 -0.10; Ni(s) -0.85 -1.42 0.01; Ni(s) 1.01 1.11 -0.24; Ni(s) -2.39 -3.57 -0.32; H(l) -3.21 0.76 2.36; H(l) 3.16 -3.54 2.11"}}, "notes": ["The two faces' tops are bound in unlike ways, so their difference includes a change of path.", "In RPBE the reactant lies above the free molecule at this structure, so barriers and rates from that state mean little there."], "doubts": ["The barrier to getting through the layer from the gas has no estimate here, and may be what limits this step."], "run_times": ["a search for a fragment's layers with the learned potential PET-MAD (144 atoms): 3,710 s on 16 vCPUs (Intel Xeon).", "anneals by molecular dynamics, and relaxations with a learned potential, and not DFT (80 atoms): 106 s on one shared H100.", "relaxations with a learned potential, and not DFT (80 atoms): 2 s on one shared H100.", "rev-vdW-DF2 relaxation of a slab in our DFT code, 5 runs (80 atoms): 55 to 225 s each on 16 vCPUs (AMD EPYC, Intel Xeon).", "rev-vdW-DF2 single point on a slab in our DFT code, with a search for lower electronic states, 3 runs (80 to 97 atoms): 25 to 265 s each on 16 vCPUs (AMD EPYC, Intel Xeon).", "a search for a fragment's poses with the learned potential PET-MAD (81 atoms): 449 s on 16 vCPUs (AMD EPYC).", "a search for a step's saddles with the learned potential PET-MAD, 2 runs (81 to 97 atoms): 453 to 2,873 s each on 16 vCPUs (AMD EPYC, Intel Xeon).", "a search for a fragment's poses among spectators with the learned potential PET-MAD (97 atoms): 711 s on 16 vCPUs (Intel Xeon).", "rev-vdW-DF2 search for a saddle and its ends in our DFT code, with the learned potential PET-MAD choosing the steps (97 atoms): 559 s on 16 vCPUs (Intel Xeon).", "r²SCAN+rVV10 single point on a slab in our DFT code, with a search for lower electronic states, 2 runs (80 to 97 atoms): 130 to 189 s each on 16 vCPUs (AMD EPYC, Intel Xeon).", "optB88-vdW single point on a slab in our DFT code, with a search for lower electronic states, 2 runs (80 to 97 atoms): 47 to 56 s each on 16 vCPUs (AMD EPYC, Intel Xeon).", "RPBE single point on a slab in our DFT code, with a search for lower electronic states, 2 runs (80 to 97 atoms): 29 to 35 s each on 16 vCPUs (AMD EPYC).", "rev-vdW-DF2 force constants of an adsorbate by finite differences in our DFT code, 3 runs (97 atoms): 388 to 1,027 s each on 16 vCPUs (AMD EPYC, Intel Xeon)."]}